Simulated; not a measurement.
{"series": "XPS lines: interstitial H beside site 66 in a stack of Si₀.₇₅Ge₀.₂₅ on Si(001), and in stacks of the same bonding, by the alloy's share of Ge", "what_changes": "the alloy's share of Ge. The atom with the hole differs too, as each member says", "about": "These values are gathered from the members' own records, and the series may have further members that aren't given here. A pair of members is compared in the methods that have both. The methods disagree on it if two put it in opposite orders, each by more than any stated margin, and it's otherwise too close to tell if one is within that margin. Signs are counted likewise. A percentage is null where the mean size is within the margin. Agreement between methods doesn't show that they're right.", "quantities": [{"quantity": "the change that the defect makes in an atom's Si 2p binding energy, in eV, with the defect in charge −1", "methods_and_checks": [{"for": ["25%: interstitial H, 7.8 Å into the Si₀.₇₅Ge₀.₂₅ from interface 2: Si56, 2.8 Å from the defect's centre, with bonds to four Si", "25%: interstitial H, 7.8 Å into the Si₀.₇₅Ge₀.₂₅ from interface 2: Si62, bonded to the added H, with bonds to three Si, one Ge and one H", "25%: interstitial H, 7.8 Å into the Si₀.₇₅Ge₀.₂₅ from interface 2: Si66, 2.4 Å from the defect's centre, with bonds to three Si and one Ge"], "about": "XPS binding energies by ΔSCF in VASP 6.6.1, with plane waves to 420 eV and PAW potentials, in the screened hybrid HSE06, the meta-GGA r²SCAN and the GGA PBEsol, each self-consistent. A binding energy is the total energy with one core electron taken from one atom, less the ground state's, with the atoms held. The valence electrons relax about the hole. The hole is spherical and has no spin, and the other core electrons are frozen, so there are no multiplets, spin–orbit splittings, satellites or widths. The structures were relaxed beforehand in our DFT code's HSE06. The runs have the one k-point (¼, ¼, ¼). The electron leaves the cell, and the hole's periodic images are removed by this study's own solution of Komsa and Pasquarello's model, with the layers' calculated optical permittivities. That leaves a lone hole at its nearest interface, with the thick layer on each side going on for ever, and with any layer of under 8.5 Å between them as it is. No layer has free carriers. The defect has the lowest form that a search found near its site, from starts that were built by rule or proposed by learned potentials. It's named as it was built, and its bonds show what it became. Only a few of the added and near atoms have a hole. Most near ones were picked for a bond to an added atom or for the largest change of their potential in our DFT code, so they aren't typical. Each charge has the spin that a search for lower electronic states found in our DFT code, and keeps it with the hole. Of the charges that stayed at the defect, those given are up to three that HSE06 has lowest as the Fermi level crosses the gap of Si₀.₇₅Ge₀.₂₅, with the one at its top, and the neutral one of a bare O vacancy. None under −4 was tried, and those over +4 only for some impurities and added protons. The defect's own images are removed by that model too, with static permittivities, and its cell is lined up with the clean stack at the far atoms. Each binding energy is calculated as a difference from the same line in a gas, and put on an absolute scale by the measured Si 2p at 107.3 eV in SiH₄ (as given in Ozaki, arXiv:1607.05544, 2016). A shift uses no measured value. The valence edge of Si₀.₇₅Ge₀.₂₅ is its bulk's, at the layer's middle in the clean stack, in each functional's own bands, and a crystal's includes spin–orbit coupling. Its distance from this cell's last filled level is our DFT code's, with r²SCAN's for PBEsol. A measurement from the Fermi level is higher by that level's height over the edge. Against measurements, this study's HSE06 values (r²SCAN's at metals) were off on average by 0.32 eV (28.4%) in 55 shifts of atoms at interfaces or defects (with the right sign in 50 of the 51 of 0.3 eV or more), 0.33 eV (12.1%) in 16 shifts between layers (with the right sign in 16 of the 16 of 0.3 eV or more) and 0.42 eV (42% of a typical shift of 1 eV) in 38 lines counted from another element's or from a metal's Fermi level. Our marks are 25% with nine right signs in ten for each of the first two groups, and 0.5 eV for the third. By those, the first misses. Without GeO₂'s values, whose miss led us to change Ge's PAW file, the first group was 0.29 eV (26.6%) off, and the first misses. 49 more measured values have no calculated one. A measured peak's assignment to a bonding is itself often inferred, and some were measured on another shell, as Ga's and Ge's 3d. Of the shifts in the first two groups, Si's 36 were 0.20 eV (10.8%) off. As a test of the frozen core, HSE06's shifts between gas molecules were set against all-electron ΔSCF in PySCF: Si 2p was, on average over 5 shifts, 0.26 eV (12%) too large. Each value is one atom's, in one small model, and atoms of one bonding differ by a few tenths of an eV in a glass. The core is frozen but for the hole."}, {"for": ["50%: interstitial H, 7.5 Å into the Si₀.₅Ge₀.₅ from interface 1: Si66, 2.7 Å from the defect's centre, with bonds to two Ge and two Si", "50%: interstitial H, 7.5 Å into the Si₀.₅Ge₀.₅ from interface 1: Si77, bonded to the added H, with bonds to three Si, one Ge and one H"], "about": "XPS binding energies by ΔSCF in VASP 6.6.1, with plane waves to 420 eV and PAW potentials, in the screened hybrid HSE06, the meta-GGA r²SCAN and the GGA PBEsol, each self-consistent. A binding energy is the total energy with one core electron taken from one atom, less the ground state's, with the atoms held. The valence electrons relax about the hole. The hole is spherical and has no spin, and the other core electrons are frozen, so there are no multiplets, spin–orbit splittings, satellites or widths. The structures were relaxed beforehand in our DFT code's HSE06. The runs have the one k-point (¼, ¼, ¼). The electron leaves the cell, and the hole's periodic images are removed by this study's own solution of Komsa and Pasquarello's model, with the layers' calculated optical permittivities. That leaves a lone hole at its nearest interface, with the thick layer on each side going on for ever, and with any layer of under 8.5 Å between them as it is. No layer has free carriers. The defect has the lowest form that a search found near its site, from starts that were built by rule or proposed by learned potentials. It's named as it was built, and its bonds show what it became. Only a few of the added and near atoms have a hole. Most near ones were picked for a bond to an added atom or for the largest change of their potential in our DFT code, so they aren't typical. Each charge has the spin that a search for lower electronic states found in our DFT code, and keeps it with the hole. Of the charges that stayed at the defect, those given are up to three that HSE06 has lowest as the Fermi level crosses the gap of Si₀.₅Ge₀.₅, with the one at its top, and the neutral one of a bare O vacancy. None under −4 was tried, and those over +4 only for some impurities and added protons. The defect's own images are removed by that model too, with static permittivities, and its cell is lined up with the clean stack at the far atoms. Each binding energy is calculated as a difference from the same line in a gas, and put on an absolute scale by the measured Si 2p at 107.3 eV in SiH₄ (as given in Ozaki, arXiv:1607.05544, 2016). A shift uses no measured value. The valence edge of Si₀.₅Ge₀.₅ is its bulk's, at the layer's middle in the clean stack, in each functional's own bands, and a crystal's includes spin–orbit coupling. Its distance from this cell's last filled level is our DFT code's, with r²SCAN's for PBEsol. A measurement from the Fermi level is higher by that level's height over the edge. Against measurements, this study's HSE06 values (r²SCAN's at metals) were off on average by 0.32 eV (28.4%) in 55 shifts of atoms at interfaces or defects (with the right sign in 50 of the 51 of 0.3 eV or more), 0.33 eV (12.1%) in 16 shifts between layers (with the right sign in 16 of the 16 of 0.3 eV or more) and 0.42 eV (42% of a typical shift of 1 eV) in 38 lines counted from another element's or from a metal's Fermi level. Our marks are 25% with nine right signs in ten for each of the first two groups, and 0.5 eV for the third. By those, the first misses. Without GeO₂'s values, whose miss led us to change Ge's PAW file, the first group was 0.29 eV (26.6%) off, and the first misses. 49 more measured values have no calculated one. A measured peak's assignment to a bonding is itself often inferred, and some were measured on another shell, as Ga's and Ge's 3d. Of the shifts in the first two groups, Si's 36 were 0.20 eV (10.8%) off. As a test of the frozen core, HSE06's shifts between gas molecules were set against all-electron ΔSCF in PySCF: Si 2p was, on average over 5 shifts, 0.26 eV (12%) too large. Each value is one atom's, in one small model, and atoms of one bonding differ by a few tenths of an eV in a glass. The core is frozen but for the hole."}], "members": [{"member": "25%: interstitial H, 7.8 Å into the Si₀.₇₅Ge₀.₂₅ from interface 2: Si56, 2.8 Å from the defect's centre, with bonds to four Si", "HSE06": -0.29, "r²SCAN": -0.28, "PBEsol": -0.23}, {"member": "25%: interstitial H, 7.8 Å into the Si₀.₇₅Ge₀.₂₅ from interface 2: Si62, bonded to the added H, with bonds to three Si, one Ge and one H", "HSE06": -0.42, "r²SCAN": -0.41, "PBEsol": -0.38}, {"member": "25%: interstitial H, 7.8 Å into the Si₀.₇₅Ge₀.₂₅ from interface 2: Si66, 2.4 Å from the defect's centre, with bonds to three Si and one Ge", "HSE06": -0.33, "r²SCAN": -0.33, "PBEsol": -0.28}, {"member": "50%: interstitial H, 7.5 Å into the Si₀.₅Ge₀.₅ from interface 1: Si66, 2.7 Å from the defect's centre, with bonds to two Ge and two Si", "HSE06": -0.44, "r²SCAN": -0.42, "PBEsol": -0.35}, {"member": "50%: interstitial H, 7.5 Å into the Si₀.₅Ge₀.₅ from interface 1: Si77, bonded to the added H, with bonds to three Si, one Ge and one H", "HSE06": -0.44, "r²SCAN": -0.43, "PBEsol": -0.39}], "agreement": {"margin": 0.1, "all methods": {"on_each_member's_sign": {"agree": 5, "disagree": 0}, "on_each_pair's_order": {"agree": 3, "disagree": 0, "too_close_to_tell": 7}}, "r²SCAN against HSE06": {"on_each_member's_sign": {"agree": 5, "disagree": 0}, "on_each_pair's_order": {"agree": 3, "disagree": 0, "too_close_to_tell": 7}, "mean_difference": 0.01, "mean_absolute_difference_as_percent_of_the_mean_size": 2.6, "mean_absolute_difference_in_changes_between_members_as_percent_of_their_mean_size": null}, "PBEsol against HSE06": {"on_each_member's_sign": {"agree": 5, "disagree": 0}, "on_each_pair's_order": {"agree": 4, "disagree": 0, "too_close_to_tell": 6}, "mean_difference": 0.058, "mean_absolute_difference_as_percent_of_the_mean_size": 15.1, "mean_absolute_difference_in_changes_between_members_as_percent_of_their_mean_size": null}}}, {"quantity": "the change that the defect makes in an atom's Si 2p binding energy, in eV, with the defect in charge +1", "methods_and_checks": [{"for": ["25%: interstitial H, 8.3 Å into the Si₀.₇₅Ge₀.₂₅ from interface 1: Si62, 4.1 Å from the defect's centre, with bonds to three Si and one Ge"], "about": "XPS binding energies by ΔSCF in VASP 6.6.1, with plane waves to 420 eV and PAW potentials, in the screened hybrid HSE06, the meta-GGA r²SCAN and the GGA PBEsol, each self-consistent. A binding energy is the total energy with one core electron taken from one atom, less the ground state's, with the atoms held. The valence electrons relax about the hole. The hole is spherical and has no spin, and the other core electrons are frozen, so there are no multiplets, spin–orbit splittings, satellites or widths. The structures were relaxed beforehand in our DFT code's HSE06. The runs have the one k-point (¼, ¼, ¼). The electron leaves the cell, and the hole's periodic images are removed by this study's own solution of Komsa and Pasquarello's model, with the layers' calculated optical permittivities. That leaves a lone hole at its nearest interface, with the thick layer on each side going on for ever, and with any layer of under 8.5 Å between them as it is. No layer has free carriers. The defect has the lowest form that a search found near its site, from starts that were built by rule or proposed by learned potentials. It's named as it was built, and its bonds show what it became. Only a few of the added and near atoms have a hole. Most near ones were picked for a bond to an added atom or for the largest change of their potential in our DFT code, so they aren't typical. Each charge has the spin that a search for lower electronic states found in our DFT code, and keeps it with the hole. Of the charges that stayed at the defect, those given are up to three that HSE06 has lowest as the Fermi level crosses the gap of Si₀.₇₅Ge₀.₂₅, with the one at its top, and the neutral one of a bare O vacancy. None under −4 was tried, and those over +4 only for some impurities and added protons. The defect's own images are removed by that model too, with static permittivities, and its cell is lined up with the clean stack at the far atoms. Each binding energy is calculated as a difference from the same line in a gas, and put on an absolute scale by the measured Si 2p at 107.3 eV in SiH₄ (as given in Ozaki, arXiv:1607.05544, 2016). A shift uses no measured value. The valence edge of Si₀.₇₅Ge₀.₂₅ is its bulk's, at the layer's middle in the clean stack, in each functional's own bands, and a crystal's includes spin–orbit coupling. Its distance from this cell's last filled level is our DFT code's, with r²SCAN's for PBEsol. A measurement from the Fermi level is higher by that level's height over the edge. Against measurements, this study's HSE06 values (r²SCAN's at metals) were off on average by 0.32 eV (28.4%) in 55 shifts of atoms at interfaces or defects (with the right sign in 50 of the 51 of 0.3 eV or more), 0.33 eV (12.1%) in 16 shifts between layers (with the right sign in 16 of the 16 of 0.3 eV or more) and 0.42 eV (42% of a typical shift of 1 eV) in 38 lines counted from another element's or from a metal's Fermi level. Our marks are 25% with nine right signs in ten for each of the first two groups, and 0.5 eV for the third. By those, the first misses. Without GeO₂'s values, whose miss led us to change Ge's PAW file, the first group was 0.29 eV (26.6%) off, and the first misses. 49 more measured values have no calculated one. A measured peak's assignment to a bonding is itself often inferred, and some were measured on another shell, as Ga's and Ge's 3d. Of the shifts in the first two groups, Si's 36 were 0.20 eV (10.8%) off. As a test of the frozen core, HSE06's shifts between gas molecules were set against all-electron ΔSCF in PySCF: Si 2p was, on average over 5 shifts, 0.26 eV (12%) too large. Each value is one atom's, in one small model, and atoms of one bonding differ by a few tenths of an eV in a glass. The core is frozen but for the hole."}, {"for": ["50%: interstitial H, 8.3 Å into the Si₀.₅Ge₀.₅ from interface 1: Si66, bonded to the added H, with bonds to two Si, one Ge and one H", "50%: interstitial H, 8.3 Å into the Si₀.₅Ge₀.₅ from interface 1: Si77, 3.2 Å from the defect's centre, with bonds to three Si and one Ge"], "about": "XPS binding energies by ΔSCF in VASP 6.6.1, with plane waves to 420 eV and PAW potentials, in the screened hybrid HSE06, the meta-GGA r²SCAN and the GGA PBEsol, each self-consistent. A binding energy is the total energy with one core electron taken from one atom, less the ground state's, with the atoms held. The valence electrons relax about the hole. The hole is spherical and has no spin, and the other core electrons are frozen, so there are no multiplets, spin–orbit splittings, satellites or widths. The structures were relaxed beforehand in our DFT code's HSE06. The runs have the one k-point (¼, ¼, ¼). The electron leaves the cell, and the hole's periodic images are removed by this study's own solution of Komsa and Pasquarello's model, with the layers' calculated optical permittivities. That leaves a lone hole at its nearest interface, with the thick layer on each side going on for ever, and with any layer of under 8.5 Å between them as it is. No layer has free carriers. The defect has the lowest form that a search found near its site, from starts that were built by rule or proposed by learned potentials. It's named as it was built, and its bonds show what it became. Only a few of the added and near atoms have a hole. Most near ones were picked for a bond to an added atom or for the largest change of their potential in our DFT code, so they aren't typical. Each charge has the spin that a search for lower electronic states found in our DFT code, and keeps it with the hole. Of the charges that stayed at the defect, those given are up to three that HSE06 has lowest as the Fermi level crosses the gap of Si₀.₅Ge₀.₅, with the one at its top, and the neutral one of a bare O vacancy. None under −4 was tried, and those over +4 only for some impurities and added protons. The defect's own images are removed by that model too, with static permittivities, and its cell is lined up with the clean stack at the far atoms. Each binding energy is calculated as a difference from the same line in a gas, and put on an absolute scale by the measured Si 2p at 107.3 eV in SiH₄ (as given in Ozaki, arXiv:1607.05544, 2016). A shift uses no measured value. The valence edge of Si₀.₅Ge₀.₅ is its bulk's, at the layer's middle in the clean stack, in each functional's own bands, and a crystal's includes spin–orbit coupling. Its distance from this cell's last filled level is our DFT code's, with r²SCAN's for PBEsol. A measurement from the Fermi level is higher by that level's height over the edge. Against measurements, this study's HSE06 values (r²SCAN's at metals) were off on average by 0.32 eV (28.4%) in 55 shifts of atoms at interfaces or defects (with the right sign in 50 of the 51 of 0.3 eV or more), 0.33 eV (12.1%) in 16 shifts between layers (with the right sign in 16 of the 16 of 0.3 eV or more) and 0.42 eV (42% of a typical shift of 1 eV) in 38 lines counted from another element's or from a metal's Fermi level. Our marks are 25% with nine right signs in ten for each of the first two groups, and 0.5 eV for the third. By those, the first misses. Without GeO₂'s values, whose miss led us to change Ge's PAW file, the first group was 0.29 eV (26.6%) off, and the first misses. 49 more measured values have no calculated one. A measured peak's assignment to a bonding is itself often inferred, and some were measured on another shell, as Ga's and Ge's 3d. Of the shifts in the first two groups, Si's 36 were 0.20 eV (10.8%) off. As a test of the frozen core, HSE06's shifts between gas molecules were set against all-electron ΔSCF in PySCF: Si 2p was, on average over 5 shifts, 0.26 eV (12%) too large. Each value is one atom's, in one small model, and atoms of one bonding differ by a few tenths of an eV in a glass. The core is frozen but for the hole."}], "members": [{"member": "25%: interstitial H, 8.3 Å into the Si₀.₇₅Ge₀.₂₅ from interface 1: Si62, 4.1 Å from the defect's centre, with bonds to three Si and one Ge", "HSE06": 0.28, "r²SCAN": 0.27, "PBEsol": 0.23}, {"member": "50%: interstitial H, 8.3 Å into the Si₀.₅Ge₀.₅ from interface 1: Si66, bonded to the added H, with bonds to two Si, one Ge and one H", "HSE06": 0.85}, {"member": "50%: interstitial H, 8.3 Å into the Si₀.₅Ge₀.₅ from interface 1: Si77, 3.2 Å from the defect's centre, with bonds to three Si and one Ge", "HSE06": 0.35, "r²SCAN": 0.33, "PBEsol": 0.28}], "agreement": {"margin": 0.1, "all methods": {"on_each_member's_sign": {"agree": 2, "disagree": 0}, "on_each_pair's_order": {"agree": 0, "disagree": 0, "too_close_to_tell": 1}}, "r²SCAN against HSE06": {"on_each_member's_sign": {"agree": 2, "disagree": 0}, "on_each_pair's_order": {"agree": 0, "disagree": 0, "too_close_to_tell": 1}, "mean_difference": -0.015, "mean_absolute_difference_as_percent_of_the_mean_size": 4.8, "mean_absolute_difference_in_changes_between_members_as_percent_of_their_mean_size": null}, "PBEsol against HSE06": {"on_each_member's_sign": {"agree": 2, "disagree": 0}, "on_each_pair's_order": {"agree": 0, "disagree": 0, "too_close_to_tell": 1}, "mean_difference": -0.06, "mean_absolute_difference_as_percent_of_the_mean_size": 19.0, "mean_absolute_difference_in_changes_between_members_as_percent_of_their_mean_size": null}}}]}